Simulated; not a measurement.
{"film": "organosilicate glass (SiCOH) with one methyl group to three Si", "guest": "Pb", "charge": "+1", "method": "Plane-wave PAW DFT in our DFT code, at Γ, in fixed periodic cells with one added atom of the guest. Many starts were proposed by a learned potential, and r²SCAN found every structure here, with a cutoff of 330 eV, coarse grids and a held total spin. Energies are single points at those structures, with a free spin and the program's search for lower electronic states, in r²SCAN, r²SCAN+rVV10 and PBEsol at 570 eV, and in HSE06 and DD-PBE0 at 510 eV. (The cutoffs are smooth, and the program's warnings quote their upper ends, 10% higher.) Another method may prefer another site, spin or path than r²SCAN's. DD-PBE0 is PBE0 with 1/ε∞ of exact exchange, here 0.48. A full shell with a wide gap was tested for a magnetic state only in r²SCAN. There is no spin–orbit coupling, and no thermal or zero-point term. A cell's highest filled and lowest empty Kohn–Sham levels are given where they lie at the guest, shifted for its images, which can put them outside the gap.", "cells": "The film is modelled by 5 periodic cells, with no surface, which were chosen from 12 for a low energy and a wide gap. Each was built from chosen groups, with no dangling bond, by Wooten, Winer and Weaire's bond switching on our own rough springs, at a chosen 1.72 g/cm³, so its chemistry is assumed, and a deposited film has more defects. The learned potential PET-MAD-S 1.6 then relaxed each, with or without a brief anneal, and kept whichever of 60 or more local disturbances lowered it, and r²SCAN+rVV10 relaxed it to zero stress. This record uses 3 of them.", "check_against_measurements": "This film and charge haven't been checked. In the method's main check, which it missed, singly charged ions' barriers in SiO₂ and As₂Se₃ were about a quarter too low. Six looser comparisons were from 56% too low to 31% too high, and four disputed or doubtful measurements were missed by factors of 2 to 9.", "known_errors": "Cells' barriers scatter by a median 21% of their mean. A missed chain leaves a barrier too high, and a missed site too low. Searched twice as hard from another seed, 11 barriers under 2.8 eV moved by a mean of 7% (37% at worst). Higher ones are usually too high: 11 moved by a mean of 12% (39% at worst), mostly downwards. The RPA, at r²SCAN's structures, differed from 113 full shells' barriers by a mean of 4%, and VASP's r²SCAN from 14 barriers by 1%. In cells four times as large, 9 barriers at charge +1 moved by a mean of 1.4%, and 3 other saddles weren't found again. Real films have rarer and deeper traps, and other defects, than a few small cells do.", "film_alone": {"atoms_in_a_cell": {"Si": 30, "C": 10, "O": 55, "H": 30}, "density_g_per_cm3": 1.79, "r²SCAN_permittivity_at_Γ_as_a_median_of_three_cells": {"static": 3.27, "optical": 2.07}, "gap_at_Γ_eV": {"r²SCAN": 6.36, "r²SCAN+rVV10": 6.22, "PBEsol": 5.68, "HSE06": 7.25, "DD-PBE0": 10.12}}, "definitions": "A cell's barrier is the highest top on the lowest chain of hops found that takes the guest from its lowest site to a site at least 10 Å away, and counts from the lowest site. The search, in r²SCAN, pulled the guest from the low sites in many directions, ran elastic bands between some of them, converged the saddles that mattered, and relaxed to both sides of each. The other methods were run only at the first site and r²SCAN's one or two highest tops, so they can miss their own highest. It's that atom's own barrier, with no field and no other defect. The charge is the whole cell's, and the barrier has no correction for its images. The film's strain energy is that of its atoms as they stand, with the guest taken away, over the untouched film. Its lasting change compares the last site with the first, each emptied and relaxed. Two of the film's atoms count as bonded up to 0.33 Å over their covalent radii's sum, unless both are Si, Ge, B or P and they share two or more N, O or C neighbours. A bond is listed as broken or made only if their distance also changes by over 0.5 Å, and a metal's contacts with metals, Si or Ge aren't listed.", "this_charge's_mean_energy_over_the_stablest_at_mid-gap_eV": {"r²SCAN": 0.0, "HSE06": 0.0}, "mean_barrier_eV": {"r²SCAN": 0.62, "r²SCAN+rVV10": 0.6, "PBEsol": 0.54, "HSE06": 0.66, "DD-PBE0": 0.67}, "methods_spread_percent_of_r²SCAN's": 21, "methods_agree_on_the_cells'_order": true, "rates": {"about": "log₁₀ of the rate a second of such a move, from each method's mean barrier, with an assumed prefactor of 10¹³ a second, no field, and the film and the charge unchanged. An error of 0.2 eV is 1.5 powers of ten at 400 °C.", "100 °C": {"r²SCAN": 4.6, "r²SCAN+rVV10": 4.9, "PBEsol": 5.7, "HSE06": 4.1, "DD-PBE0": 4.0, "r²SCAN's_slowest_and_fastest_cells": [3.3, 6.9]}, "400 °C": {"r²SCAN": 8.4, "r²SCAN+rVV10": 8.5, "PBEsol": 9.0, "HSE06": 8.1, "DD-PBE0": 8.0, "r²SCAN's_slowest_and_fastest_cells": [7.6, 9.6]}}, "by_cell": {"cell 1": {"search": "259 pulls and 8 bands met 62 sites and 29 converged saddles, in 7,398 force calls, of which the last 3,671 gained little or nothing.", "barrier_eV": {"r²SCAN": 0.68, "r²SCAN+rVV10": 0.69, "PBEsol": 0.57, "HSE06": 0.73, "DD-PBE0": 0.73}, "r²SCAN": {"lowest_site": {"film's_bonds_changed": "none", "neighbours_Å": "O 2.58, O 2.68", "guest's_Bader_charge_e": 0.87, "cell's_moment_μB": 1.0, "guest's_Hirshfeld_moment_μB": 0.78, "highest_filled_level": {"over_the_film's_valence_edge_eV": 2.28, "share_on_the_guest": 0.7}, "lowest_empty_level": {"over_the_film's_valence_edge_eV": 3.74, "share_on_the_guest": 0.57}, "film's_strain_energy_eV": 0.37, "atoms_within_3.6_Å_of_the_guest_xyz": "O 1.88 -0.76 -1.59; O 0.73 2.53 0.52; O 1.78 1.76 -1.66; O -1.68 -2.73 0.65; H -1.53 1.58 2.46; O 0.30 -2.40 2.30; H -2.97 -0.82 -1.37; Si 2.10 2.67 -0.36; Si 2.45 0.52 -2.47; Si 2.47 -2.26 -1.25; H -2.14 2.62 1.16; H -1.96 -1.99 -2.23"}, "highest_top": {"distance_from_the_lowest_site_Å": 8.7, "film's_bonds_changed_since_then": "none", "neighbours_Å": "none (the nearest is H at 2.54)", "guest's_Bader_charge_e": 0.88, "cell's_moment_μB": 1.0, "guest's_Hirshfeld_moment_μB": 0.74, "highest_filled_level": {"over_the_film's_valence_edge_eV": 2.07, "share_on_the_guest": 0.58}, "lowest_empty_level": {"over_the_film's_valence_edge_eV": 3.22, "share_on_the_guest": 0.55}, "film's_strain_energy_eV": 0.5, "atoms_within_3.6_Å_of_the_guest_xyz": "H -1.30 2.17 -0.27; H -1.25 2.03 1.54; O -2.45 -1.31 0.76; H -0.54 -2.23 -1.75; O 1.92 0.62 -2.08; C -1.08 2.69 0.67; O 1.38 2.59 -0.52; H -1.66 -1.00 -2.40; H 1.66 -0.36 2.66; C -1.58 -1.99 -1.96; Si 1.43 2.20 -2.09; H 0.89 -3.34 0.34; O -0.05 2.24 -2.73; Si 0.61 3.43 0.67"}, "hops": [{"top_eV": 0.42, "neighbours_at_the_top_Å": "O 2.61", "next_site_eV": 0.33, "neighbours_there_Å": "O 2.59, O 2.65, O 2.71", "guest_moves_Å": 3.3, "film's_largest_move_Å": 0.3, "lesser_sites_passed": 1}, {"top_eV": 0.67, "neighbours_at_the_top_Å": "H 2.32, O 2.52, O 2.70", "next_site_eV": 0.19, "neighbours_there_Å": "O 2.54, O 2.62", "guest_moves_Å": 5.5, "film's_largest_move_Å": 0.4, "lesser_sites_passed": 2}, {"top_eV": 0.29, "neighbours_at_the_top_Å": "O 2.48", "next_site_eV": 0.21, "neighbours_there_Å": "O 2.54, O 2.62", "guest_moves_Å": 1.2, "film's_largest_move_Å": 0.7}, {"top_eV": 0.68, "neighbours_at_the_top_Å": "none (the nearest is H at 2.54)", "next_site_eV": 0.2, "neighbours_there_Å": "O 2.57, O 2.67, O 2.68", "guest_moves_Å": 5.1, "film's_largest_move_Å": 0.6, "lesser_sites_passed": 3}], "film's_bonds_changed_at_the_end": "none", "lasting_change_in_the_film_eV": 0.0}}, "cell 2": {"search": "134 pulls and 8 bands met 47 sites and 21 converged saddles, in 5,326 force calls, of which the last 3,824 gained little or nothing.", "barrier_eV": {"r²SCAN": 0.71, "r²SCAN+rVV10": 0.69, "PBEsol": 0.64, "HSE06": 0.76, "DD-PBE0": 0.75}, "r²SCAN": {"lowest_site": {"film's_bonds_changed": "none", "neighbours_Å": "O 2.52, O 2.54", "guest's_Bader_charge_e": 0.86, "cell's_moment_μB": 1.0, "guest's_Hirshfeld_moment_μB": 0.75, "highest_filled_level": {"over_the_film's_valence_edge_eV": 2.23, "share_on_the_guest": 0.68}, "lowest_empty_level": {"over_the_film's_valence_edge_eV": 3.63, "share_on_the_guest": 0.55}, "film's_strain_energy_eV": 0.37, "atoms_within_3.6_Å_of_the_guest_xyz": "O 1.62 1.72 -0.87; O -0.06 0.87 2.39; O 1.62 -0.29 -2.52; H -2.60 -1.70 -0.95; O 1.86 -0.83 2.72; Si 2.49 1.00 -2.11; H -1.05 -1.79 -2.72; H 0.23 -2.88 -2.14; Si -1.38 1.79 2.79"}, "highest_top": {"distance_from_the_lowest_site_Å": 2.3, "film's_bonds_changed_since_then": "none", "neighbours_Å": "O 2.58, O 2.72", "guest's_Bader_charge_e": 0.85, "cell's_moment_μB": 1.0, "guest's_Hirshfeld_moment_μB": 0.74, "highest_filled_level": {"over_the_film's_valence_edge_eV": 2.26, "share_on_the_guest": 0.66}, "lowest_empty_level": {"over_the_film's_valence_edge_eV": 3.19, "share_on_the_guest": 0.55}, "film's_strain_energy_eV": 0.49, "atoms_within_3.6_Å_of_the_guest_xyz": "O -2.36 1.03 0.11; O 2.58 -0.67 -0.54; O -0.62 2.50 -1.15; H 0.17 -2.75 -0.66; H -1.75 -1.99 1.10; O 2.43 1.40 1.04; Si -1.93 2.60 -0.16; C -2.73 -1.70 0.69; Si 2.22 -1.74 -1.76; H -2.73 -1.86 -0.39; Si -3.16 0.03 1.17; C 1.15 -3.06 -1.03; O 1.52 -0.90 -2.95; Si 3.38 0.67 -0.08"}, "hops": [{"top_eV": 0.71, "neighbours_at_the_top_Å": "O 2.58, O 2.72", "next_site_eV": 0.37, "neighbours_there_Å": "O 2.52, O 2.56", "guest_moves_Å": 5.0, "film's_largest_move_Å": 0.5, "lesser_sites_passed": 1}, {"top_eV": 0.54, "neighbours_at_the_top_Å": "O 2.47", "next_site_eV": 0.25, "neighbours_there_Å": "O 2.66, O 2.69", "guest_moves_Å": 2.7, "film's_largest_move_Å": 0.5, "lesser_sites_passed": 1}, {"top_eV": 0.62, "neighbours_at_the_top_Å": "O 2.52", "next_site_eV": 0.49, "neighbours_there_Å": "O 2.52, O 2.57", "guest_moves_Å": 3.3, "film's_largest_move_Å": 0.7, "lesser_sites_passed": 2}, {"top_eV": 0.66, "neighbours_at_the_top_Å": "O 2.63", "next_site_eV": 0.08, "neighbours_there_Å": "O 2.56, O 2.67, O 2.69", "guest_moves_Å": 3.0, "film's_largest_move_Å": 1.2}, {"top_eV": 0.49, "top_is": "a site with next to no barrier beside it", "neighbours_at_the_top_Å": "O 2.53, O 2.61", "next_site_eV": 0.07, "neighbours_there_Å": "O 2.56, O 2.67, O 2.69", "guest_moves_Å": 0.1, "film's_largest_move_Å": 0.8, "lesser_sites_passed": 1}, {"top_eV": 0.57, "neighbours_at_the_top_Å": "O 2.52, O 2.71", "next_site_eV": 0.06, "neighbours_there_Å": "O 2.57, O 2.60", "guest_moves_Å": 3.6, "film's_largest_move_Å": 0.7}], "film's_bonds_changed_at_the_end": "none", "lasting_change_in_the_film_eV": 0.0}}, "cell 3": {"search": "179 pulls and 5 bands met 44 sites and 13 converged saddles, in 4,939 force calls, of which the last 3,818 gained little or nothing.", "barrier_eV": {"r²SCAN": 0.45, "r²SCAN+rVV10": 0.41, "PBEsol": 0.42, "HSE06": 0.51, "DD-PBE0": 0.52}, "r²SCAN": {"lowest_site": {"film's_bonds_changed": "none", "neighbours_Å": "O 2.48, O 2.56", "guest's_Bader_charge_e": 0.85, "cell's_moment_μB": 1.0, "guest's_Hirshfeld_moment_μB": 0.79, "highest_filled_level": {"over_the_film's_valence_edge_eV": 2.25, "share_on_the_guest": 0.69}, "lowest_empty_level": {"over_the_film's_valence_edge_eV": 3.81, "share_on_the_guest": 0.59}, "film's_strain_energy_eV": 0.44, "atoms_within_3.6_Å_of_the_guest_xyz": "O 0.53 0.04 -2.42; O -1.53 -1.90 -0.77; H 1.47 0.84 2.34; H 2.32 -0.60 1.72; O 2.05 2.01 -1.62; O -1.06 -2.71 1.61; C 2.18 0.04 2.58; Si -1.05 -3.25 0.07; Si 1.96 0.82 -2.74; Si -2.72 -1.41 -1.80; O 0.51 -3.52 -0.37"}, "highest_top": {"distance_from_the_lowest_site_Å": 9.9, "film's_bonds_changed_since_then": "none", "neighbours_Å": "O 2.62", "guest's_Bader_charge_e": 0.87, "cell's_moment_μB": 1.0, "guest's_Hirshfeld_moment_μB": 0.72, "highest_filled_level": {"over_the_film's_valence_edge_eV": 2.22, "share_on_the_guest": 0.62}, "lowest_empty_level": {"over_the_film's_valence_edge_eV": 3.28, "share_on_the_guest": 0.55}, "film's_strain_energy_eV": 0.49, "atoms_within_3.6_Å_of_the_guest_xyz": "H -0.41 2.31 -1.12; O 2.57 -0.44 0.20; O -2.44 -1.51 0.13; H 0.72 2.44 1.52; O 1.44 -1.60 2.13; O 2.35 0.95 -1.94; O -1.09 -2.00 2.26; Si 2.50 -1.91 0.93; O -1.61 -1.96 -2.27; Si -1.82 -2.74 1.03; O -2.91 0.21 -1.83; Si -2.85 -1.37 -1.44; O 1.88 -2.98 -0.11; Si 3.42 0.55 -0.78"}, "hops": [{"top_eV": 0.33, "neighbours_at_the_top_Å": "O 2.56, O 2.56", "next_site_eV": 0.07, "neighbours_there_Å": "O 2.60, O 2.61, O 2.62, O 2.65", "guest_moves_Å": 3.0, "film's_largest_move_Å": 0.6, "lesser_sites_passed": 1}, {"top_eV": 0.25, "neighbours_at_the_top_Å": "O 2.60", "next_site_eV": 0.01, "neighbours_there_Å": "O 2.63, O 2.69", "guest_moves_Å": 2.6, "film's_largest_move_Å": 0.6, "lesser_sites_passed": 1}, {"top_eV": 0.28, "neighbours_at_the_top_Å": "O 2.63, O 2.71", "next_site_eV": 0.2, "neighbours_there_Å": "O 2.61, O 2.63", "guest_moves_Å": 2.2, "film's_largest_move_Å": 1.2}, {"top_eV": 0.41, "neighbours_at_the_top_Å": "O 2.47", "next_site_eV": 0.1, "neighbours_there_Å": "O 2.58, O 2.67, O 2.71", "guest_moves_Å": 3.1, "film's_largest_move_Å": 0.9}, {"top_eV": 0.45, "neighbours_at_the_top_Å": "O 2.62", "next_site_eV": 0.25, "neighbours_there_Å": "none (the nearest is H at 2.61)", "guest_moves_Å": 3.6, "film's_largest_move_Å": 2.4, "lesser_sites_passed": 1}], "film's_bonds_changed_at_the_end": "none", "lasting_change_in_the_film_eV": 0.0}}}, "run_times": ["further relaxations at one charge, in r²SCAN at the searches' cutoff, in our DFT code, 3 runs (126 atoms): 96 to 134 s each on one H100.", "a stretch of the search for hops, in r²SCAN at the searches' cutoff, in our DFT code, 3 runs (126 atoms): 1,238 to 1,837 s each on one H100.", "single points in r²SCAN, with the search for lower states, in our DFT code, 9 runs (125 to 126 atoms): 179 to 872 s each on 8 vCPUs (AMD EPYC 9755).", "single points in r²SCAN, then r²SCAN+rVV10, then PBEsol, with the search for lower states, in our DFT code, 9 runs (126 atoms): 247 to 356 s each on 8 vCPUs (AMD EPYC 9755).", "single points in HSE06, then DD-PBE0, with the search for lower states, in our DFT code, 9 runs (126 atoms): 25 to 45 s each on one H100.", "relaxations of the film with the guest taken out, in r²SCAN at the searches' cutoff, in our DFT code, 3 runs (125 atoms): 173 to 316 s each on 4 vCPUs (AMD EPYC 9755)."]}